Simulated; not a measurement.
{"compound": "Al(C11H13N2O)(Me)2", "formula": "C13H19AlN2O", "g_per_mol": 246.3, "ligands_with_charges_guessed_from_their_bond_lengths": {"C11H13N2O": "CC([O-])=CC(C)=NCc1ccccn1, bound by 2 N and 1 O", "Me": "[CH3-], bound by 1 C"}, "crystal": "The start is a measured structure (at 150 K, Tseng et al., 2015, doi:10.1039/c5dt01563d; COD 7035366). As it's used here, it's in Pnma and is made of molecules, with 4 C13H19AlN2O in a primitive cell.", "method": "Plane-wave PAW DFT in VASP 6.6.1, at 520 eV, without spin–orbit coupling. rev-vdW-DF2 relaxed the crystal, with its cell and in its starting symmetry unless a mode at Γ proved clearly unstable, and the free molecule. r²SCAN-D4, r²SCAN+rVV10 and, in all but the dearest crystals, PBE0-D4 are single points on those structures. The compound is taken to stay this crystal and to evaporate whole: melting, other crystal forms, the loss of a ligand and decomposition weren't calculated, so a value doesn't show that it can be sublimed. Each molecule is in a cube that keeps it over 9 Å from its images, with a dipole correction. The crystal's k-mesh is 2×2×1 for its energies, in a primitive cell of 7.3×7.6×23.9 Å, and repeats over at least 10.5 Å for its relaxation. PBE0's exact exchange is cut off at 7 Å in both phases. No larger or smaller molecule was tried in the vapour. Its vibrations weren't calculated, so it has no vapour pressure, and the crystal's stability is untested.", "known_errors": ["In a check against measurements, rev-vdW-DF2 met our marks for enthalpies and temperatures, but missed our mark for changes between like compounds. They're mostly halides, carbonyls, cyclopentadienyls and β-diketonates, with no amide or alkoxide. Some vibrations, single points and gases' shapes were redone after its first scores.", "On 69 measured crystals the enthalpy's mean error was 13% in rev-vdW-DF2, 13% in r²SCAN-D4, 19% in r²SCAN+rVV10 and 11% in PBE0-D4, with biases of +8%, +3%, +17% and +3%. Part of that is the measurements', as two of one compound differ by 13% on average, in the 39 that have several. In rev-vdW-DF2 the change between 92 like pairs was off by 14 kJ/mol (81% of its mean size), with the right sign in 40 of the 53 changes of 10 kJ/mol or more.", "On 29, the kelvins at which a measured pressure is reached were off by 8%, 12%, 8% and 12%, in that order of methods, and the pressures by a mean 1.0, 1.6, 1.0 and 1.7 powers of ten. For the 16 metal-organics, hypothetical packings included, log10 of the calculated pressure over the measured one averaged +1.2, +1.9, +0.1 and +2.4, and 9 M(acac)3's entropies of sublimation were 12 to 20% too high, which r²SCAN+rVV10's high enthalpies offset.", "Hypothetical packings were off by 24% in 25 enthalpies and 15% in 6 temperatures, in rev-vdW-DF2. The worst temperature, ZrBr4's, was off by -44%.", "A second DFT program, our DFT code, repeated 44 early crystals' static energies on the same structures. It differed by a mean 1.5% in r²SCAN+rVV10, but was always lower in rev-vdW-DF2: by 4 to 7% for compounds with carbon, and by up to 18% for halides.", "In small crystals, 680 eV (six tested) or finer grids (five) moved the static energies by 0.6% at most. Another 3 Å on the least vacuum and the mesh's least repeat (eleven) moved them by up to 0.3%, or 2% in SbI3. A larger cell for the vibrations moved six crystals' entropies by up to 1.6%, and their lowest optical modes by up to 7%, but in 39 whose first cell had forces of over 0.04 eV/Å it moved the entropy by up to 6%, and in 17 of those a low mode by 10 to 58%. ", "For a random 30 early molecules of over 35 atoms, a longer search of the gas's shapes, from another seed, gained at most 0.6 kJ/mol (0.3% of the static energy). "], "spin": {"net_unpaired_electrons": "0", "about": "No other spin of the crystal's own molecule was calculated."}, "sublimation": [{"change": "Al(C11H13N2O)(Me)2, crystal → Al(C11H13N2O)(Me)2, gas", "static_energy_kJ_per_mol": {"rev-vdW-DF2": 120.0, "r²SCAN-D4": 113.4, "r²SCAN+rVV10": 123.8, "PBE0-D4": 110.1, "range": "13.7 kJ/mol, 12% of their mean size"}, "enthalpy_at_298_K_kJ_per_mol_guessed_as_2RT_less": {"rev-vdW-DF2": 115.1, "r²SCAN-D4": 108.4, "r²SCAN+rVV10": 118.9, "PBE0-D4": 105.2, "range": "13.7 kJ/mol, 12% of their mean size"}}], "parts_of_the_first_static_energy_kJ_per_mol": {"parting_the_rigid_molecules_in_rev-vdW-DF2": 135.3, "their_relaxing_in_the_gas_in_rev-vdW-DF2": -15.2, "the_D4_term_of_r²SCAN-D4": 68.2, "the_D4_term_of_PBE0-D4": 112.5}, "in_rev-vdW-DF2": {"mean_bonds_Å": {"measured": {"Al–O": 1.881, "Al–N": 2.066, "Al–C": 1.983}, "relaxed_crystal": {"Al–O": 1.911, "Al–N": 2.068, "Al–C": 2.001}, "gas": {"Al–O": 1.907, "Al–N": 2.09, "Al–C": 1.997}}, "crystal": {"density_g_per_cm3": 1.234, "short_contacts_between_molecules_Å": {"C···H": 2.6, "H···H": 2.1, "O···H": 2.53}, "space_group": "Pnma", "hall_symbol": "-P 2ac 2n", "cell_Å_and_degrees": [23.927, 7.283, 7.61, 90.0, 90.0, 90.0], "fractional_sites": "Al 0.3724 0.2500 0.1818; O 0.2966 0.2500 0.1030; N 0.4491 0.2500 0.3207; N 0.3460 0.2500 0.4337; C 0.5464 0.2500 0.5196; C 0.5490 0.2500 0.3357; C 0.2465 0.2500 0.3700; C 0.4944 0.2500 0.6012; C 0.4994 0.2500 0.2416; C 0.2499 0.2500 0.1877; C 0.2926 0.2500 0.4860; C 0.4463 0.2500 0.4964; C 0.1968 0.2500 0.0805; C 0.2760 0.2500 0.6773; C 0.3885 0.2500 0.5726; C 0.3909 0.0122 0.0636; H 0.5846 0.2500 0.5988; H 0.5885 0.2500 0.2643; H 0.2050 0.2500 0.4298; H 0.4907 0.2500 0.7445; H 0.4992 0.2500 0.0979; H 0.2062 0.2500 0.9397; H 0.1714 0.3720 0.1120; H 0.3100 0.2500 0.7735; H 0.2497 0.1285 0.7033; H 0.3846 0.1290 0.6602; H 0.4357 0.9897 0.0345; H 0.3676 0.9980 0.9388; H 0.3776 0.8943 0.1451"}, "gas": {"Al(C11H13N2O)(Me)2": {"search": "The learned potential OrbMol-v2 relaxed 16 shaken starts, with any groups turned, and no other isomer tried. DFT relaxed the shape that it has in the crystal's start, and the potential's lowest. They ended within 0.3 kJ/mol.", "ligand_atoms_at_bonding_distance": "Al has 2 C and 2 N and 1 O", "dipole_D": 6.47, "structure_Å": "Al -0.218 0.934 -0.574; O -1.600 1.971 0.233; N 1.224 -0.569 -1.137; N -0.419 -0.434 0.902; C 2.848 -2.702 -1.856; C 2.872 -1.513 -2.593; C -1.891 0.884 2.307; C 2.002 -2.799 -0.758; C 2.042 -0.473 -2.200; C -2.120 1.927 1.405; C -1.117 -0.262 2.030; C 1.200 -1.702 -0.426; C -3.033 3.068 1.767; C -1.117 -1.336 3.093; C 0.266 -1.713 0.751; C -1.190 0.564 -2.279; C 1.232 2.283 -0.325; H 3.487 -3.541 -2.138; H 3.524 -1.396 -3.459; H -2.392 0.926 3.272; H 1.956 -3.710 -0.158; H 2.012 0.478 -2.738; H -2.471 4.013 1.710; H -3.464 2.961 2.770; H -3.844 3.133 1.025; H -0.101 -1.516 3.481; H -1.482 -2.296 2.693; H -1.757 -1.048 3.935; H -0.458 -2.544 0.616; H 0.858 -1.975 1.648; H -0.549 0.612 -3.178; H -2.020 1.274 -2.433; H -1.636 -0.449 -2.276; H 0.829 3.309 -0.278; H 1.758 2.109 0.634; H 2.014 2.280 -1.105"}}}, "run_times": ["r²SCAN single point on a molecule, to choose its spin, in VASP (36 atoms): 66 s on 16 vCPUs (AMD EPYC).", "rev-vdW-DF2 relaxation of a crystal and its cell in VASP (144 atoms): 873 s on 16 vCPUs (AMD EPYC).", "single points on a crystal, up to r²SCAN+rVV10, in VASP (144 atoms): 684 s on 16 vCPUs (AMD EPYC).", "single points on a crystal, up to PBE0, in VASP (144 atoms): 1,783 s on 16 vCPUs (AMD EPYC).", "rev-vdW-DF2 single point on a molecule in its crystal's shape, in VASP (36 atoms): 114 s on 16 vCPUs (AMD EPYC).", "a search of a molecule's shapes, with the learned potential OrbMol-v2 (36 atoms): 44 s on 8 vCPUs (Intel Xeon).", "rev-vdW-DF2 relaxation of a molecule in VASP, 2 runs (36 atoms): 815 to 1,078 s each on 16 vCPUs (AMD EPYC, Intel Xeon).", "single points on a molecule, up to r²SCAN+rVV10, in VASP (36 atoms): 425 s on 16 vCPUs (AMD EPYC).", "single points on a molecule, up to PBE0, in VASP (36 atoms): 155 s on 16 vCPUs (AMD EPYC)."]}